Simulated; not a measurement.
{"formula": "LiAlSi2O6", "space_group": "C2/c", "property": "point defect", "of": {"defect": "N on O's site", "site": ["O", "8f", 0.1095, 0.4171, 0.1416]}, "method": {"name": "r²SCAN supercell at one k-point, searched from several starting structures in PBEsol, relaxed in VASP, given its energies by single points in our DFT code, corrected for its size, and set against HSE06's band edges", "program": "VASP 6.6.1 for the supercells' structures, with our DFT code for their energies, our DFT code for the band edges and the permittivity, and pydefect 0.10.1 for the correction", "known_error": "Twenty-four acceptors' levels were 0.26 eV from measured ones on average, and mostly too deep; formation energies were 0.5 eV off for Schottky and Frenkel pairs, nearly all in halides, and a like calculation of neutral oxygen vacancies was 0.8 eV off. All those tests but the oxygen vacancies' had VASP's energies for the supercells, and not our DFT code's. The cells weren't relaxed again in our DFT code, which would usually change the energies only slightly. A capture's relaxation and emission peak are more sensitive to that."}, "notes": ["The remaining notes are on the crystal's structure and ground state.", "The gap in r²SCAN is typically 20 to 30% too narrow, by our tests."], "caution": "Some of these results are doubtful; see the notes after them.", "structure": {"cell": {"a": 9.495, "b": 8.388, "c": 5.221, "beta": 110.42}, "sites": [["Li", "4e", 0, 0.2284, 0.25], ["Al", "4e", 0, 0.5929, 0.25], ["Si", "8f", 0.2061, 0.0937, 0.7416], ["O", "8f", 0.1095, 0.4171, 0.1416], ["O", "8f", 0.1348, 0.2673, 0.6997], ["O", "8f", 0.1441, 0.0158, 0.4367]], "relaxed_in": "r²SCAN", "starting_structure": "a measured one from the Crystallography Open Database"}, "values": {"host_band_gap_eV": 7.54, "stable_charges": [0, -1], "further_charges_may_be_stable": true, "transition_levels": [{"charges": "0/-1", "above_valence_band_eV": 2.81, "below_conduction_band_eV": 4.74}], "formation_energy_with_fermi_level_at_valence_band_top_eV": {"0": 2.76, "-1": 5.57}, "formation_energy_with_fermi_level_in_mid_gap_eV": 1.8, "growth_for_these_energies": {"favours_the_defect": "most", "chemical_potentials_from_elements_at_0_K_eV": {"N": -1.03, "O": -3.68}, "in_equilibrium_with": ["the phases into which the crystal would decompose, in its place", "N₂ gas at 1000 K and 1 bar", "solid SiO₂ from the Materials Project", "solid Si₂ON₂ from the Materials Project"]}, "unpaired_electrons": {"0": 1, "-1": 0}, "capture_of_a_carrier": {"charge_before": 0, "captures": "electron", "zero_phonon_line_eV": 4.73, "relaxation_energy_eV": 1.66, "mean_phonon_energy_meV": 82, "huang_rhys_factor": 20.2, "classical_barrier_to_nonradiative_capture_eV": 1.42, "emission_peak_if_radiative_eV": 3.07, "emission_width_at_300_K_eV": 0.91}}, "ground_state": {"method": "r²SCAN", "program": "our DFT code", "energy_above_hull_meV_per_atom": 7, "magnetic_order": "none"}, "notes_on_the_results": {"notes": ["Charges from +1 to −1 were calculated, in a supercell of 80 atoms whose images lie 9.5 Å apart. There, at one mean-value k-point, away from Γ, VASP relaxed eleven defect structures with PBEsol, and then, with r²SCAN, the best at each charge that the defect held. A relaxation stops, often at its first step in the second functional, once it is predicted to gain under 4 meV more in the first or 8 meV in the second, and that gain is counted. One that runs out of steps may have up to 50 meV left. The size correction (after Kumagai and Oba) uses a static permittivity of 7.0 to 13.4 by axis. Of three sites it is on the one that is lowest at a charge of −1, by 0.02 and 0.62 eV in PBEsol. Its other charges were started only there, and on another site its levels may differ.", "Aligned by the mean electrostatic potential, HSE06's valence-band top lies 0.88 eV below r²SCAN's, and its conduction-band bottom 0.20 eV above r²SCAN's, whose gap is 6.46 eV with the supercell's settings. Unless it is said below, a deep level stays put while those edges move, so its depth changes by that edge's shift.", "The formation energies and levels are from single points in our DFT code with r²SCAN, at the same k-point, on the structures that VASP relaxed: the perfect cell's and the defect's at charges of +1, 0 and −1. The elements' energies are our DFT code's too, as the chemical potentials are. The structures, the spins, the orbitals that decide which states count and the relaxation that follows a capture are VASP's. So are r²SCAN's own gap and band edges above.", "At a charge of −1, it has 1 Si at 1.64 Å, 2 Al at 1.87 to 1.91 Å and 1 Li at 1.96 Å, where O had 1 Si at 1.64 Å, 2 Al at 1.95 to 2.00 Å and 1 Li at 2.08 Å. At a charge of 0, with one unpaired electron and 76% of the atoms' spin on one N, it has 1 Si at 1.71 Å and 2 Al at 1.95 to 1.98 Å, where O had 1 Si at 1.64 Å, 2 Al at 1.95 to 2.00 Å and 1 Li at 2.08 Å (of which 1 Li is now 2.34 Å away). At a charge of +1, it has 1 Si at 1.74 Å and 2 Al at 1.99 Å, where O had 1 Si at 1.64 Å, 2 Al at 1.95 to 2.00 Å and 1 Li at 2.08 Å (of which 1 Li is now 2.69 Å away).", "These energies put the crystal 7 meV per atom above its competing phases of other formulas, which is within the functional's error, so it is taken as level with them, which narrows the chemical potentials' range or fixes them.", "At a charge of 0 the defect can capture an electron from the conduction-band bottom, which frees 4.73 eV. The atoms then move, by 1.8 amu^½ Å in mass-weighted distance, and give 1.66 eV to phonons, so the emission peaks at 3.07 eV. Of that relaxation, 0.54 eV is the correction for the cell's size, mostly for the ions' polarisation beyond it. The motion and its forces are only those within the cell. By the forces that set off that motion, the phonons' mean energy is 82 meV, and so the Huang–Rhys factor is 20. That makes the band 0.87 eV wide at half its height in the cold, and 0.91 eV at 300 K. The two states' parabolas cross 1.4 eV up, which is the classical barrier to capture without light. Any error in HSE06's gap passes into these energies. Stiff modes rule the phonons' mean energy, so the Huang–Rhys factor is a lower bound. In our tests in GaN, this method's emission peaks were 0.15 to 0.9 eV too low.", "At a charge of +1, but for the move of the valence-band top to HSE06's, holes are bound hardly more deeply than in the perfect crystal, if at all, and may lie on the host. So that charge isn't counted. Whether a charge more positive than 0 is stable isn't known, since that turns on an energy that this method can't give.", "These numbers aren't settled, and are only for information. With the Fermi level at the valence-band top, the formation energy came out at 2.29 eV at a charge of +1. Counted from the valence-band top, the runs put the level (+1/0) at 0.47 eV.", "N₂ and O₂ are taken as no richer than at 1000 K and 1 bar, and all else is at 0 K. With the Fermi level less than 1.97 eV below the conduction-band bottom its energy is below zero, so it would form until it had pushed the Fermi level back.", "Only the nearest neighbours are listed, so longer bonds may be left out. HSE06 often makes so wide a gap too narrow, by a few tenths of an eV or, in the widest, by over 2 eV, so levels may lie further from one edge or both than is given, and one just inside the true gap may be missed. The edges' error also passes into the formation energies of charged states, and of those with a shallow or localised carrier."]}, "run_times": {"this_property": ["Our DFT code, r²SCAN single point (20 atoms, 48 k-points): 7 s on 4 vCPUs (AMD EPYC).", "Our DFT code, HSE06 single point with band energies (20 atoms, 30 k-points, bands at 1 k-point): 32 s on 16 vCPUs (AMD EPYC).", "Our DFT code, r²SCAN single point with band energies (20 atoms, 96 k-points, bands at 4 k-points): 13 s on 4 vCPUs (AMD EPYC).", "Our DFT code, r²SCAN DFPT Γ-point phonons, permittivity and Born charges with their ground state (20 atoms, 48 k-points, further k-points of its own for the field's response): 26 s on 16 vCPUs (AMD EPYC).", "pydefect, finite-size charge corrections, 12 runs: 2 to 3 s each on 4 vCPUs (AMD EPYC), summing to 26 s.", "Our DFT code, r²SCAN single point, 4 runs (80 atoms, 1 k-point): from 22 s to 58 s (spin-polarised) on 4 vCPUs (Intel Xeon), summing to 2.5 min.", "Its runs, timed or not, include those on the perfect crystal, and any on an element, but not those behind its hull of competing phases."]}}